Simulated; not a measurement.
{"formula": "Rb3Fe2Cl8", "space_group": "C2/m", "property": "altermagnetism and spin splitting", "method": {"name": "r²SCAN+U+rVV10 (U = 2.5 eV on Fe)", "program": "dft", "known_error": "Its classing of a given order agreed with a second analysis for all 137 antiferromagnets in our tests, so it is as sure as the calculated order and structure."}, "notes": ["These values belong to the calculated collinear order, which may well not be the real one, and another order would have others.", "The remaining notes are on the crystal's structure and ground state.", "r²SCAN+U+rVV10 can choose the wrong magnetic order, or give one to a crystal that really has none.", "With a U, an order of the d orbitals can distort a crystal far more than it really does."], "caution": "The crystal's structure or ground state is in some doubt; see the notes after the results.", "values": {"is_altermagnet": false, "largest_spin_moment_within_a_sphere_μB": 3.72}, "structure": {"cell": {"a": 12.283, "b": 7.041, "c": 9.761, "beta": 114.08}, "sites": [["Rb", "2a", 0, 0, 0], ["Rb", "4i", 0.2047, 0, 0.6143], ["Fe", "4i", 0.4075, 0, 0.2208], ["Cl", "4i", 0.2632, 0, 0.3068], ["Cl", "4i", 0.3237, 0, 0.9688], ["Cl", "8j", 0.0237, 0.2439, 0.3128]], "relaxed_in": "r²SCAN+U+rVV10 (U = 2.5 eV on Fe)", "starting_structure": "a calculated one from the Alexandria database"}, "ground_state": {"method": "r²SCAN+U+rVV10", "program": "dft", "energy_above_hull_meV_per_atom": 41, "magnetic_order": "antiferromagnetic", "kind_of_order_is_decided_in_this_method": false}, "notes_on_the_results": {"notes": ["In the calculated order, spins are parallel out to 5.63 Å, and opposed in half of the Fe–Fe pairs at 5.69 Å and in all at 7.04 Å. The real crystal's pattern can be another.", "It isn't an altermagnet, since a translation takes one spin's atoms to the other's, which makes the two spins' bands the same at every k-point. None of the orders that were searched is one.", "The remaining notes are on the crystal's structure and ground state.", "The crystal's relaxation began in space group R-3m with 13 atoms in the primitive cell, and didn't keep that symmetry.", "The magnetic order is undecided, since the lowest states are too close to rank with confidence.", "The ground state's Fermi level lies less than 0.1 eV above a gap of about 1.6 eV, with 2 electrons between them for every 26 atoms, and less than 0.1 eV below a gap of about 1.6 eV, with 2 holes between them for every 26 atoms.", "The crystal comes out as a metal with its U, which suits insulators: a U favours moments, and an order of charges or orbitals that would open a gap can be missed."]}}